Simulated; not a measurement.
{"formula": "LiUIBr4", "space_group": "C2/m", "property": "refractive index and optical absorption", "method": {"name": "r²SCAN+U by independent particles, moved to HSE06's gap, without excitons, local fields, phonons or spin–orbit coupling", "program": "dft", "known_error": "We have no test on magnets, and in our tests on 54 other crystals with direct gaps over 1.2 eV, it missed the refractive index measured below the gap by 3% on average."}, "notes": ["In a magnet one shift for all transitions is crude, and those within an ion's own shell, which colour many such crystals, are missing. With uranium, spin–orbit coupling could lower the edge by anything from almost nothing to about 1.2 eV, and no value from this spectrum is corrected for that. If p, d or f levels of uranium and I form a band edge, spin–orbit coupling mixes them, which can brighten a weak or forbidden transition, though not one that parity forbids, and can shrink the spread between polarisations. r²SCAN+U misplaces the f levels of uranium, so the transitions from or to them are unreliable.", "Spin–orbit coupling, which is left out, splits a partly filled f shell, and may change the gap and this spectrum markedly.", "The onsets share the error of HSE06's gap. We have no test on such magnets, and in our tests on four magnetic dioxides of actinides HSE06 missed the measured gap by 0.3 eV on average.", "The remaining notes are on the crystal's structure and ground state.", "The ground state's moments on uranium are the spins alone, without the orbital moments that spin–orbit coupling brings. The real moments on uranium, and their order, may be quite different, or they may vanish.", "In our tests on UO₂, CeO₂ and CeF₃, the gap in r²SCAN+U was about 1 to 3 eV too narrow (against the measured gaps in Chen and Kaltsoyannis, J. Phys. Chem. C 126, 11426, 2022; Lukens et al., Chemical Science, 2023; and Itoh et al., Journal of Luminescence, 2009).", "With spin–orbit coupling a gap in r²SCAN+U is usually too narrow, so it needn't be nearer the real one than the gap without.", "r²SCAN+U can choose the wrong magnetic order, or give one to a crystal that really has none."], "caution": "The crystal's structure or ground state is in some doubt; see the notes after the results.", "structure": {"cell": {"a": 12.069, "b": 9.238, "c": 11.928, "beta": 118.43}, "sites": [["Li", "4i", 0.1938, 0, 0.3384], ["U", "4i", 0.4501, 0, 0.7861], ["I", "4i", 0.3094, 0, 0.9498], ["Br", "4i", 0.2226, 0, 0.5649], ["Br", "4i", 0.3941, 0, 0.323], ["Br", "8j", 0.0464, 0.2029, 0.2026]], "relaxed_in": "r²SCAN+U (U = 1 eV on uranium)", "starting_structure": "a calculated one from the Alexandria database"}, "values": {"refractive_index_at_long_wavelengths": 1.77, "electronic_permittivity": 3.14, "refractive_index_at_589_nm": 1.83, "refractive_index_at_589_nm_by_polarisation": {"at 8° from a": 1.8, "along b": 1.83, "nearly perpendicular to the ab plane": 1.86}, "birefringence_at_long_wavelengths": 0.04, "birefringence_at_589_nm": 0.06, "abbe_number": 16, "onset_of_direct_absorption_at_1_per_μm_eV": 3.02, "onset_above_band_gap_eV": 0.26, "onset_of_direct_absorption_at_10_per_μm_eV": 3.59, "direct_absorption_at_589_nm_per_μm": 0, "efficiency_of_an_ideal_solar_cell_0.5_μm_thick_by_direct_absorption_percent": 4.2}, "ground_state": {"method": "r²SCAN+U", "program": "dft", "energy_above_hull_meV_per_atom": 45, "magnetic_order": "antiferromagnetic", "kind_of_order_is_decided_in_this_method": false}, "notes_on_the_results": {"notes": ["Every transition is moved up by 1.21 eV, which makes the least direct gap 2.76 eV, as in HSE06. That is also its band gap.", "The transition across r²SCAN+U's least direct gap is forbidden or nearly so: its Kane energy 2|p|²/m is under 0.01 eV. The first transition at that point whose mean Kane energy is 1 eV or more lies 2.67 eV higher.", "Some polarisation reaches 1 per μm at 3.01 eV, and at 3.18 eV all of them do, a spread of 0.18 eV. The first polarisation lies at 18° from c and the last along b, 88° apart.", "Up to 10 eV, the mean ε₂, smoothed by 0.1 eV, has peaks of 0.68 at 3.6 eV, 1.9 at 5.4 eV, 3.4 at 7.1 eV and 3.8 at 9.3 eV.", "Sunlight (AM1.5G) offers 3.4 mA/cm² above the band gap of 2.76 eV, of which a film 500 nm thick on a mirror, with no reflection at its front, absorbs 1.9. With only the radiative loss of a perfect absorber with that gap, a film's efficiency would be 4.2%.", "The remaining notes are on the crystal's structure and ground state.", "The magnetic order is undecided, since the lowest states are too close to rank with confidence."]}, "run_times": {"this_property": ["HSE06 single point with band energies, 2 runs (28 atoms, 4 k-points, bands at 8 k-points, spin-polarised): 64 min to 1.9 h each on 32 vCPUs (Intel Xeon).", "PBEsol+U single point, 2 runs (28 atoms, 4 k-points, spin-polarised): 62 s to 15 min each on 4 vCPUs (Intel Xeon).", "PBEsol+U search for the lowest filling of the orbitals (28 atoms, 4 k-points, spin-polarised, light settings): 21 min on 4 vCPUs (Intel Xeon).", "r²SCAN+U single point with independent-particle optics, 2 runs (28 atoms, 40 k-points, spin-polarised): 14 min (1 k-point for the optics, 110 empty bands) and 64 min (241 empty bands, k·p interpolation between the k-points) on 32 vCPUs (Intel Xeon).", "Together these used 139 vCPU-hours."]}}